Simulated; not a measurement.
{"material": "amorphous B₆₇Si₃₃ oxynitride with 26% N", "nominal_atomic_percent": {"B": 27.09, "N": 15.49, "O": 44.08, "Si": 13.34}, "how_its_cells_were_made": "The learned potential PET-MAD-S 1.6 cooled 6 melts of about 103 atoms (starting temperature 3800 to 4400 K) at 110 to 120 K/ps, with its pressure corrected to DFT's, to 45% of their starting temperature, and then to 300 K in a few ps. VASP, in r²SCAN+rVV10 without spin, then relaxed each glass's atoms and volume at 0 K. Springs kept the hot anions from pairing. So fast a quench leaves more disorder than a real glass has, and the composition may really crystallise or unmix.", "caution": "Some of these results are doubtful; see the notes after them.", "cells": 6, "density": {"method": "The volume that VASP's r²SCAN+rVV10 gave after the learned potential's quench.", "known_error": "It was 4% from the measured density (root mean square) in 45 oxide glasses and dense films.", "g_per_cm3": 2.12}, "thermal_conductivity": {"method": "Calculated by the harmonic theory of Allen and Feldman, in r²SCAN+rVV10 without spin, by our plane-wave PAW DFT code. That relaxed each cell's atoms again at its volume, to 0.003 eV/Å, and found its force constants by perturbation theory, at 500 eV and Γ. They were interpolated to 4×4×4 wavevectors, with the long-ranged forces of the Born charges. A mode's diffusivity sums its couplings to the others by the heat flux, and we gave that sum's delta function a Gaussian's standard deviation of 1.9 to 2 meV, which is four spacings of the lower half of the modes. The modes have Bose–Einstein statistics, and the structure is frozen at every temperature. Anharmonicity, the long free paths of sound waves, any electrons' heat and a film's interfaces are left out.", "known_error": "It usually reads low, and it failed its check on films. For about 55 bulk oxide glasses at room temperature, it gave a median 0.8 of the measured value, and 0.65 to 1.1 for eight in ten. About a quarter of those were measured as diffusivities, which we multiplied by our own heat capacities. For 19 oxide and nitride films the median was 0.8 too, but that range was 0.5 to 1.6, and it predicted the changes between one laboratory's films no better than assuming none. In–Zn and In–Ga–Zn oxides read 0.45 to 0.75, and no oxide of Hf or Zr could be checked. Other temperatures are nearly unchecked, and the cold values can be much lower still, as Si₃N₄'s was at 100 K.", "numerical_tests": "In tests on three to fourteen oxide cells each, other k-points, a higher cutoff or HSE06 moved the value at 300 K by under 2%. Twice the atoms moved Al₂O₃'s by 2%, and SiO₂'s by −1 ± 8%. VASP's force constants, with our own sum, agreed within 3% in two cells.", "at_300_k_w_per_m_k": 0.792, "its_standard_error_over_the_cells": 0.03, "by_cell_at_300_k_w_per_m_k": {"1": 0.826, "2": 0.689, "3": 0.734, "4": 0.771, "5": 0.821, "6": 0.908}, "thermal_diffusivity_at_300_k_mm2_per_s": 0.46, "by_temperature_w_per_m_k": {"100 K": 0.349, "150 K": 0.5, "200 K": 0.619, "250 K": 0.714, "300 K": 0.792, "400 K": 0.909, "500 K": 0.992, "600 K": 1.05}}, "minimum_thermal_conductivity": {"method": "Cahill and Pohl's formula, for comparison, with the speeds of sound from Voigt's averages of VASP's r²SCAN+rVV10 elastic constants. For those a learned potential proposed how the ions follow a strain.", "known_error": "For about 75 oxides and nitrides, the value at 300 K was a median 1.0 times the measured one, and 0.7 to 1.6 for eight in ten. Such cells' Young's moduli average about a fifth under the measured ones, so the speeds are probably a tenth low.", "longitudinal_and_transverse_speeds_km_per_s": [6.15, 3.55], "at_300_k_w_per_m_k": 1.2, "at_high_temperature_w_per_m_k": 1.4}, "thermodynamics": {"method": "Our harmonic sums over the same r²SCAN+rVV10 modes of our DFT code, at constant volume.", "known_error": "They weren't checked against measurements. They leave out anharmonicity, expansion, the glass transition and the configurational entropy.", "heat_capacity_j_per_g_k": {"100 K": 0.273, "150 K": 0.429, "200 K": 0.572, "250 K": 0.7, "300 K": 0.813, "400 K": 0.996, "500 K": 1.13, "600 K": 1.23}, "vibrational_entropy_at_300_k_j_per_k_and_mole_of_atoms": 11.9, "zero_point_energy_mev_per_atom": 125.0}, "vibrations": {"method": "Our sums over the same harmonic r²SCAN+rVV10 modes and Allen–Feldman diffusivities of our DFT code, with the cells pooled. A participation ratio is 1 where all atoms share a mode's energy equally.", "known_error": "They weren't checked against measurements. In four cells of various glasses, VASP's wavenumbers agreed within about 5 cm⁻¹ (root mean square). So small a cell describes the lowest band poorly, and overstates a localised mode's participation ratio.", "columns": ["per cent of the modes", "their mean diffusivity in mm²/s", "per cent of the conductivity at 300 K", "their mean participation ratio at Γ", "per cent of the infrared intensity at Γ, by the Born charges of every cell"], "by_wavenumber_per_cm": {"0 to 100": [5.1, 0.762, 15.9, 0.36, 0.0], "100 to 200": [10.0, 0.597, 24.0, 0.38, 0.1], "200 to 300": [9.2, 0.52, 17.9, 0.38, 0.3], "300 to 400": [8.9, 0.457, 13.6, 0.41, 1.4], "400 to 500": [8.9, 0.379, 9.8, 0.39, 3.3], "500 to 600": [7.1, 0.326, 5.7, 0.38, 2.5], "600 to 700": [9.1, 0.28, 5.0, 0.29, 3.8], "700 to 800": [6.6, 0.295, 3.1, 0.33, 3.3], "800 to 900": [5.2, 0.27, 1.8, 0.28, 5.3], "900 to 1000": [4.8, 0.21, 1.0, 0.21, 6.6], "1000 to 1100": [4.9, 0.194, 0.7, 0.18, 11.2], "1100 to 1200": [4.5, 0.187, 0.4, 0.17, 12.5], "1200 to 1300": [5.0, 0.23, 0.4, 0.17, 19.1], "1300 to 1400": [4.9, 0.349, 0.5, 0.2, 16.3], "1400 to 1500": [3.8, 0.34, 0.3, 0.16, 7.7], "1500 to 1600": [1.3, 0.246, 0.0, 0.08, 3.1], "1600 to 1700": [0.1, 0.006, 0.0, 0.04, 0.0], "1900 to 2000": [0.2, 0.067, 0.0, 0.02, 1.4], "2000 to 2100": [0.4, 0.038, 0.0, 0.02, 2.1]}}, "dielectric_response": {"method": "Perturbation theory in r²SCAN+rVV10 by our DFT code, on a shifted 2×2×2 mesh, with the ions' part from the harmonic modes at Γ. One soft mode can dominate that part in a cell, so these are medians over every cell.", "known_error": "These weren't themselves checked against measurements. In 356 oxide cells both constants were a median 2% above those of a method in VASP, whose static constant erred by about 25% against measured oxides. That one was 1.6 to 1.8 times too high for five of nine films with much La or Zr, and only 0.4 to 0.6 of the four highest measured constants, those of Nb₂O₅, SrTa₂O₆, LaLuO₃ and a bismuth borate.", "electronic_dielectric_constant": 2.53, "static_dielectric_constant": 4.32, "mean_born_charges_e": {"B": 2.18, "N": -1.94, "O": -1.65, "Si": 3.3}}, "notes_on_the_results": {"caution": ["In these cells, as last relaxed in r²SCAN+rVV10 by our DFT code, boron has only two neighbours within 2 Å at 11 of 167 sites. The learned potential's fast quench often leaves such atoms, which a real glass needn't have. In r²SCAN+rVV10, cells with them typically have a harmonic mode at 1,800 to 2,100 cm⁻¹, which cells without them lack."]}, "run_times": ["r²SCAN+rVV10 relaxation, perturbation theory with a field and Allen–Feldman sums in our DFT code, 6 runs (99 to 104 atoms): 369 to 468 s each on 16 vCPUs (AMD EPYC)."]}